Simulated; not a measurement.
{"material": "amorphous Sn₃₉Zn₃₆Ga₂₅ oxide", "family": "amorphous oxide semiconductors", "design": {"base": "Zn", "second": "Sn", "second_percent": 39, "third": "Ga", "third_percent": 25, "fourth": null, "fourth_percent": 0}, "nominal_atomic_percent": {"Ga": 9.94, "O": 60.24, "Sn": 15.51, "Zn": 14.31}, "method": "The learned potential PET-MAD-S 1.6 cooled 6 melts of about 100 atoms (starting temperature 3300 to 3700 K) at 73 to 82 K/ps, with its pressure corrected to DFT's, to 45% of their starting temperature, and then to 300 K in a few ps. r²SCAN+rVV10 then relaxed each glass's atoms and volume at 0 K. Springs kept the hot anions from pairing. So fast a quench leaves more disorder than a real glass has, and the composition may really crystallise or unmix. VASP then calculated the cells in r²SCAN+rVV10 at one k-point, without spin. A cell counts as relaxed if no force is over 0.15 eV/Å. A learned potential proposes how the ions follow a strain or a field, and directions in which it slides are pinned. That can leave one cell's modulus a fifth too high. The moduli are Voigt's averages, an upper bound. Neighbours are counted within 1.32 times the cation's usual distance to its three nearest anions, and their means are over the cations. The mean bond length averages each kind of bond's median. The formation energy is from the elements' crystals and molecules, whose runs had their own cutoff and k-meshes, with no correction. The electrons' responses are plain r²SCAN's. ε∞ is from our DFT code, by perturbation theory on a 3×3×3 mesh, with the cells as VASP had relaxed them. The ions' part of κ is VASP's, with Born charges from a finite field at one k-point. The spectrum is VASP's, of independent electrons on a 3×3×3 mesh, with the empty bands raised by HSE06's shift. Tauc's line is fitted where α is 30,000 to 200,000 per cm, and no gap is given where it ends well below the cells' lowest transitions. The index is at 633 nm, from our DFT code's ε∞, with that spectrum's dispersion.", "check_against_measurements": {"summary": "Against measurements on dense films and bulk glasses of oxides and oxynitrides, this method's mean error, and its root-mean-square error in a change, were: density 1% low and 5% (45 cases); Young's modulus 18% low and 21% (29 cases); index 1% high and 3% (34 cases); dielectric constant κ 3% low and 37% (76 cases); Tauc gap 13% low and 23% (31 cases, and 1 with no value). Over amorphous materials of all sorts, they were 1% high and 2% for 50 bond lengths, and 1% high and 13% for 53 coordination numbers. No formation energy or thermal conductivity was compared. Those cases had ε∞ from VASP's finite field at one k-point, so the index and κ with our DFT code's ε∞ haven't been compared with measurements.", "properties": {"density": {"bar": "met", "least_change_taken_as_resolved": "12%"}, "Young's modulus": {"bar": "missed, with an error in a change of 21% (23% among films), against a bar of 11% and 64% for predicting no change", "least_change_taken_as_resolved": "26%"}, "refractive index": {"bar": "missed, with an error in a change of 4.1% among films, against a bar of 3.5% and 19% for predicting no change", "least_change_taken_as_resolved": "7%"}, "dielectric constant κ": {"bar": "missed, with an error in a change of 37% (45% among films), against a bar of 15% and 90% for predicting no change", "least_change_taken_as_resolved": "57%"}, "mean bond length": {"bar": "missed, with an error in a change of 2.7% among films, against a bar of 2% and 22% for predicting no change", "least_change_taken_as_resolved": "4%"}, "mean coordination number": {"bar": "missed, with an error in a change of 13% (15% among films), against a bar of 10% and 69% for predicting no change", "least_change_taken_as_resolved": "17%"}}}, "density_g_per_cm3": {"mean": 6.037, "standard_error": 0.025, "cells": 6}, "youngs_modulus_gpa": {"mean": 120.913, "standard_error": 2.138, "cells": 6}, "refractive_index": {"mean": 2.07, "standard_error": 0.011, "cells": 4}, "static_dielectric_constant": {"mean": 13.618, "standard_error": 0.388, "cells": 4}, "mean_coordination": {"mean": 5.038, "standard_error": 0.022, "cells": 6}, "mean_bond_length_angstrom": {"mean": 2.007, "standard_error": 0.003, "cells": 6}, "formation_energy_ev_per_atom": {"mean": -1.77, "standard_error": 0.004, "cells": 6}, "reuss_lower_bound_on_youngs_modulus_gpa": 114.223, "neighbours": {"Ga": {"O": {"number": 4.517, "median_distance_angstrom": 1.892}}, "O": {"Ga": {"number": 0.749, "median_distance_angstrom": 1.892}, "Sn": {"number": 1.503, "median_distance_angstrom": 2.063}, "Zn": {"number": 1.075, "median_distance_angstrom": 2.008}}, "Sn": {"O": {"number": 5.849, "median_distance_angstrom": 2.063}}, "Zn": {"O": {"number": 4.523, "median_distance_angstrom": 2.008}}}, "notes_on_the_results": {"remarks": ["HSE06's highest filled and lowest empty levels at Γ, which may be a defect's, lie 2.57, 2.55, 2.77, 2.47 eV apart in the cells. It puts the six levels on each side of the gap 1.20 eV further apart, on average, than r²SCAN does.", "No Tauc gap is given, since the fitted line ends below the cells' lowest transitions.", "The cells' own indices are 2.068, 2.081, 2.040, 2.092, and those cells' mean density is 6.048 g/cm³."]}, "run_times": ["melt and quench on the learned potential PET-MAD-S 1.6 (101 atoms): 9,873 s on 4 vCPUs (AMD EPYC).", "r²SCAN response to a field in our DFT code, 4 runs (98 to 103 atoms): 28 to 30 s each on one H100."]}